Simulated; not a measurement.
{"formula": "LaPtAuAl5", "space_group": "Imm2", "property": "Mössbauer parameters", "of": {"nucleus": "197Au"}, "method": {"name": "r²SCAN", "program": "dft", "known_error": "Those of linear gold(I) were 11 to 38% too small, and those of square-planar gold(III) up to 1.9 mm/s off, most of all where the measured one is near zero."}, "notes": ["Spin–orbit coupling is left out, which can move the gradients at and beside Pt and Au. In our tests it moved some heavy elements' by next to nothing, and Bi's in Bi₂Se₃ by over half.", "The line was fitted to shifts from −1.47 to +2.45 mm/s, so one outside that range may be further off."], "values": {"sites": {"Au": {"isomer_shift_mm_per_s": null, "quadrupole_splitting_mm_per_s": -0.3, "Vzz_1e21_V_per_m2": -2.81, "asymmetry": 0.18, "Vzz_axis": "along c (towards a neighbouring Al)"}}}, "structure": {"cell": {"a": 4.16, "b": 7.314, "c": 9.961}, "sites": [["La", "2a", 0, 0, 0], ["Pt", "2b", 0, 0.5, 0.2433], ["Au", "2b", 0, 0.5, 0.7557], ["Al", "2b", 0, 0.5, 0.0027], ["Al", "4d", 0, 0.1827, 0.6521], ["Al", "4d", 0, 0.1928, 0.3558]], "relaxed_in": "r²SCAN", "starting_structure": "a calculated one from the Open Quantum Materials Database"}, "ground_state": {"method": "r²SCAN", "program": "dft", "energy_above_hull_meV_per_atom": 50, "magnetic_order": "none"}, "notes_on_the_results": {"notes": ["The parameters are for atoms at rest. Velocities are for the γ ray of 77.3 keV. The splitting has the sign of eQVzz, for the ground level's tabulated quadrupole moment Q of +547 mb (Stone, IAEA, INDC(NDS)-0833, 2021).", "At Au the isomer shift comes out as +5.53 mm/s.", "At Au, a coarser mesh of k-points changes the quadrupole splitting by 0.02 mm/s.", "By Löwdin's projections in the DFT code, Au's d orbitals hold 9.51 electrons, and dxy + dx²−y² − (dxz + dyz)/2 − dz² is +0.01, with z along the axis of Vzz. These counts move charge from anions to cations, so they compare only between sites with like neighbours, and to about 0.03 electron. A positive imbalance makes Vzz more positive, but uneven p orbitals, which aren't counted, often outweigh it.", "The isomer shift is against a source in Pt, from the density at the nucleus by a straight line that is fitted to the measured shifts of 12 sites. It misses those by nearly a fifth of their range, so the shift isn't given as a value."]}, "run_times": {"this_property": ["r²SCAN single point with electric field gradients (8 atoms, 2,880 k-points): 5.3 min on 4 vCPUs (Intel Xeon).", "r²SCAN single point with electric field gradients on a coarser k-mesh as a check (8 atoms, 1,215 k-points): 34 s on 4 vCPUs (Intel Xeon).", "r²SCAN single point (8 atoms, 576 k-points): 30 s on 4 vCPUs (AMD EPYC).", "Together these used 25 vCPU-minutes."]}}